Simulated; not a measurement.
{"property": "migration barrier of a dopant or an impurity", "host": "SnO", "host_structure": "tetragonal", "guest": "Cl", "defect": "interstitial Cl", "charge": 1, "unpaired_electrons": 0, "choice_of_charge": "A rough first look in r²SCAN tried the charges +1 and −1. This one was taken as the lowest of those over part of the gap. It needn't be the stable one at a given Fermi level.", "definition": "The highest point of the lowest path that was found on which the guest can travel without end in at least one direction, counted from the defect's lowest form (a form is a relaxed local minimum), at a fixed charge and spin. As for diffusion in equilibrium, the path needn't pass through that form, though a guest that starts there has to get out of it first. The guest may take a host atom's site while that atom stays beside it (within 3.3 Å for the lowest form, unless the path has a lower one, and about 4.7 Å on the way, or 0.3 Å more in the larger cell). It leaves out the energy to form the defect, and any trapping at others.", "method": "Plane-wave PAW DFT in our DFT code, on the host's r²SCAN lattice, with the supercell fixed and all atoms free. Forms were relaxed from many starts and joined by climbing-image elastic bands, in r²SCAN at 420 eV, in 64 sites with one mean-value k-point. The search then went on from its low forms and hops in 216 sites with one mean-value k-point. In all it took 55 relaxations and 28 bands in r²SCAN. r²SCAN's barrier is from single points on the deciding structures, at 520 eV with 2×2×2 k-points. HSE06's adds to each of those the change from r²SCAN to HSE06 in the 64-site cell, where both relaxed the forms and the bands. HSE06 had no search of its own. The barrier has no spin polarisation. Single points at 420 eV, with the searches' k-points, then tested the lowest form and the highest saddle against r²SCAN's triplet and, if that lay under 2.5 eV above, against a start with opposite spins. Warnings about magnetism can come from those. A charged cell has a uniform background, and no correction, which would nearly cancel in a barrier. There is no zero-point, thermal, spin–orbit or added dispersion term.", "known_errors": "Against measured barriers of interstitials, r²SCAN missed 13 in covalent semiconductors, mostly silicon, by 0.11 eV on average (at worst 0.75 too low); 5 of H, Li and He in TiO₂, SnO₂ and In₂O₃ by 0.42 eV on average (at worst 1.15 too low); and 10 loosely measured ones, most in nitrides, by 0.43 eV on average (at worst 1.15 too low). HSE06 did about as well. None was of a halogen or in HfO₂, ZrO₂ or Al₂O₃, and a measured barrier can include trapping or be along a harder direction. The search can miss a lower form or path. A second one, with other random starts and twice the effort, moved 3 of 97 barriers by over 0.1 eV. VASP, on the same structures, came within 0.02 eV of 18 r²SCAN barriers of closed-shell defects in hosts with a gap, on average, and 0.11 at worst.", "migration_barrier_eV": {"r2SCAN": 1.03, "HSE06": 1.21}, "r2SCAN_barrier_is_for_travel": "within the (0 0 1) plane", "directions": {"about": "These are r²SCAN's as relaxed, and those by extent count from form A. Directions and planes are in the conventional cell, and stand for their equivalents, which together may span more dimensions than one path does. All but the lowest had a lighter search, and so are upper bounds.", "r2SCAN_barriers_by_extent_of_travel_eV": {"within the (0 0 1) plane": 1.02, "in all three dimensions": 2.76}}, "path": {"about": "Structures and energies here are r²SCAN's as relaxed, before the final single points, and energies count from form A. A letter stands for all of a form's copies by symmetry, and a hop may be taken either way. Up to five of the lowest forms are listed, with those on the path. Other atoms than those named may lie well off their sites.", "forms": {"A": {"r2SCAN_energy_eV": 0.0, "is": "Cl between the sites. Nearest to the guest are 1 Sn at 2.33 Å."}, "B": {"r2SCAN_energy_eV": 1.11, "is": "Cl 0.4 Å from a site of O, with a displaced O atom 3.1 Å from it. Nearest to the guest are 4 Sn at 2.63 to 2.76 Å and 5 O at 2.86 to 3.11 Å."}, "C": {"r2SCAN_energy_eV": 1.25, "is": "Cl between the sites. Nearest to the guest are 1 Sn at 2.47 Å, 2 Sn at 2.78 Å and 2 O at 2.85 to 3.02 Å."}, "D": {"r2SCAN_energy_eV": 4.22, "is": "Cl between the sites. Nearest to the guest are 2 O at 1.86 to 1.87 Å."}}, "hops": [{"hop": 1, "between": ["A", "A"], "largest_moves": "Cl by 2.7 Å", "r2SCAN_energies_along_it_eV": [0.0, 0.09, 0.53, 1.02, 0.52, 0.08, 0.0], "is_the_highest": true}], "a_sequence_of_hops_that_repeats": [1], "at_the_highest_saddle": "Nearest to the guest are 2 Sn at 2.48 to 2.49 Å and 4 O at 3.06 Å."}, "r2SCAN_as_relaxed_by_sites_in_the_supercell_eV": {"64": 1.01, "216": 1.02, "64, for the larger cell's form and saddle": 1.01}, "structures": {"about": "The cells are the host's r²SCAN ones. The atoms are those within 4.5 Å of the guest, in Å from it, as r²SCAN relaxed them. The saddle needn't lie beside the lowest form.", "space_group": "P4/nmm (129)", "conventional_cell_ang": [[3.808, 0.0, 0.0], [0.0, 3.808, 0.0], [0.0, 0.0, 4.94]], "supercell_ang": [[-11.423, 11.423, 0.0], [-11.423, -11.423, 0.0], [11.423, 0.0, 14.819]], "lowest_form": ["Cl 0.00 0.00 0.00", "Sn 0.00 0.00 2.33", "Sn 1.96 1.96 -1.38", "Sn -1.97 1.96 -1.38", "Sn 1.96 -1.97 -1.38", "Sn -1.97 -1.97 -1.38", "O 0.00 1.93 -2.48", "O 1.93 0.00 -2.48", "O -1.93 0.00 -2.48", "O 0.00 -1.94 -2.48", "O 1.95 0.00 2.81", "O 0.00 -1.95 2.81", "O -1.95 0.00 2.81", "O 0.00 1.95 2.82", "Sn 0.00 0.00 -3.60", "Sn 0.00 3.79 1.42", "Sn 3.79 0.00 1.42", "Sn -3.79 0.00 1.42", "Sn 0.00 -3.80 1.43"], "highest_saddle": ["Cl 0.00 0.00 0.00", "Sn 1.13 -1.14 1.90", "Sn -1.13 1.14 -1.90", "O 1.09 0.83 2.74", "O -1.09 -0.83 -2.74", "O -0.84 -1.09 2.74", "O 0.83 1.09 -2.74", "Sn 1.02 2.80 1.44", "Sn -1.03 -2.81 -1.44", "Sn 2.80 1.03 -1.44", "Sn -2.81 -1.03 1.44", "O 2.75 -0.86 -2.58", "O -2.75 0.85 2.57", "O -0.86 2.75 2.58", "O 0.85 -2.75 -2.58", "Sn -0.91 0.90 3.78", "Sn 0.90 -0.91 -3.78", "Sn 2.73 -2.73 -1.35", "Sn -2.74 2.73 1.35", "O -3.00 1.07 -2.84", "O 3.00 -1.07 2.84", "O 1.07 -3.01 2.84", "O -1.07 3.01 -2.85"]}, "warnings_in_any_run_including_those_set_aside": {"cutoff_below_recommended": "The cutoff of 420 eV is below the recommended 500 eV.", "barrier_in_doubt": "The path is highest at an end point, so it has no barrier, to the accuracy of force_tolerance.", "neb_end_point": "The last end point has a residual force of 0.0632 eV/Å, so the barrier from this end point is underestimated.", "lost_moment": "An atom or the cell lost its initial magnetic moment."}, "run_times": ["a first look at one charge, with several r²SCAN relaxations side by side, in our DFT code (65 atoms): 196 s on 16 vCPUs (AMD EPYC).", "a stretch of the search, which is many r²SCAN relaxations and elastic bands, in our DFT code, 3 runs (65 to 217 atoms): 1,761 to 6,630 s each on 16 vCPUs (AMD EPYC).", "r²SCAN single point, in our DFT code, 2 runs (65 atoms): 15 to 16 s each on 16 vCPUs (AMD EPYC).", "r²SCAN single point, at the higher cutoff and on the finer mesh, in our DFT code, 2 runs (217 atoms): 385 to 415 s each on 16 vCPUs (AMD EPYC).", "relaxations in r²SCAN and then in HSE06, in our DFT code (65 atoms): 106 s on 16 vCPUs (AMD EPYC).", "elastic bands in r²SCAN and then in HSE06, with their ends' relaxations, in our DFT code (65 atoms): 446 s on 16 vCPUs (AMD EPYC).", "HSE06 single point, in our DFT code (65 atoms): 51 s on 16 vCPUs (AMD EPYC).", "r²SCAN single points that test a closed shell against spin-polarised states, in our DFT code (217 atoms): 882 s on 16 vCPUs (AMD EPYC).", "r²SCAN and HSE06 single points that test a closed shell against spin-polarised states, in our DFT code, 2 runs (65 atoms): 323 to 407 s each on 16 vCPUs (AMD EPYC)."]}